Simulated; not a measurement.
{"formula": "Sr2PtCu", "space_group": "P2_1/m", "property": "electric field gradients and quadrupole couplings", "method": {"name": "r²SCAN", "program": "dft", "known_error": "These runs use's own PAW data, which differ from the ground state's."}, "notes": ["The gradients are for atoms at rest. Vzz is the tensor's principal value of largest size. A coupling is the size of eQVzz/h, for the isotope's tabulated quadrupole moment Q (Stone, IAEA, INDC(NDS)-0833, 2021). A site's number counts its element's sites in the structure's order.", "Spin–orbit coupling is left out, which can move the gradients at and beside Pt. In our tests it moved some heavy elements' by next to nothing, and Bi's in Bi₂Se₃ by over half.", "We haven't compared a gradient at Pt with measurement, so the known error doesn't cover it."], "caution": "Some of these results are doubtful; see the notes after them.", "structure": {"cell": {"a": 6.067, "b": 4.401, "c": 8.629, "beta": 109.81}, "sites": [["Sr", "2e", 0.2009, 0.25, 0.4252], ["Sr", "2e", 0.7188, 0.25, 0.934], ["Pt", "2e", 0.1619, 0.25, 0.7799], ["Cu", "2e", 0.6603, 0.25, 0.2795]], "relaxed_in": "r²SCAN", "starting_structure": "a calculated one from the Open Quantum Materials Database"}, "values": {"sites": {"Sr1": {"Vzz_1e21_V_per_m2": -2.96, "asymmetry": 0.16, "isotope": "87Sr", "quadrupole_coupling_size_MHz": 21.9, "highest_NQR_line_MHz": 3.64}, "Sr2": {"Vzz_1e21_V_per_m2": -1.97, "asymmetry": 0.85, "isotope": "87Sr", "quadrupole_coupling_size_MHz": 14.5, "highest_NQR_line_MHz": 2.27}, "Pt": {"Vzz_1e21_V_per_m2": 14.0, "asymmetry": 0.44, "Vzz_axis": "at 89° to its shortest bond (to Cu)"}, "Cu": {"Vzz_1e21_V_per_m2": 4.43, "asymmetry": 0.98, "isotope": "63Cu", "quadrupole_coupling_size_MHz": 23.6, "highest_NQR_line_MHz": 13.5}}}, "ground_state": {"method": "r²SCAN", "program": "dft", "energy_above_hull_meV_per_atom": 2, "magnetic_order": "none"}, "notes_on_the_results": {"notes": ["By Löwdin's projections in the DFT code, Pt's d orbitals hold 9.23 electrons, and dxy + dx²−y² − (dxz + dyz)/2 − dz² is −0.02, with z along the axis of Vzz. These counts move charge from anions to cations, so they compare only between sites with like neighbours, and to about 0.03 electron. A positive imbalance makes Vzz more positive, but uneven p orbitals, which aren't counted, often outweigh it.", "The gradient at Pt is what is left of large parts that cancel.", "At Sr1, Sr2 and Cu, a coarser mesh of k-points may change the gradient by up to a quarter, or by 0.04 × 10²¹ V/m² where it is small.", "Where the asymmetry is near 1, Vzz's sign and axis say little."]}, "run_times": {"this_property": ["r²SCAN single point with electric field gradients (8 atoms, 1,800 k-points): 72 s on 16 vCPUs (Intel Xeon).", "r²SCAN single point with electric field gradients on a coarser k-mesh as a check (8 atoms, 880 k-points): 3.4 min on 4 vCPUs (Intel Xeon).", "r²SCAN single point (8 atoms, 420 k-points): 18 s on 16 vCPUs (AMD EPYC).", "Together these used 37 vCPU-minutes."]}}